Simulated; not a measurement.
{"formula": "RbAg2PSe4", "space_group": "I-42m", "property": "effective masses", "method": {"name": "r²SCAN+rVV10 without spin–orbit coupling or phonons, as the bare bands' conductivity masses, averaged over each edge's carriers at 300 K", "program": "The DFT code and BoltzTraP2 26.3.1"}, "notes": ["A carrier's mass is the harmonic mean over directions.", "The distance to the next band is the least at one k-point, among the states within 0.1 eV of the edge.", "Coordinates of k are in the reciprocal axes of the conventional cell.", "The remaining notes are on the crystal's structure and ground state.", "r²SCAN+rVV10 puts Cu's and Ag's filled d levels too high, so such a compound's gap is typically 0.6 to 1.1 eV too narrow, and can close."], "caution": "Some of these results are doubtful; see the notes after them.", "values": {"electron_mass_mₑ": 0.19, "electron_masses_by_direction_mₑ": {"in the ab plane": 0.17, "along c": 0.25}, "electron_density_of_states_mass_mₑ": 0.19, "effective_density_of_conduction_states_at_300_K_per_cm3": 2.1e+18, "conduction_bottom_at": "Γ", "distance_to_the_next_conduction_band_eV": 2.13, "hole_mass_mₑ": 0.5, "hole_masses_by_direction_mₑ": {"in the ab plane": 0.46, "along c": 0.6}, "hole_density_of_states_mass_mₑ": 0.49, "effective_density_of_valence_states_at_300_K_per_cm3": 8.5e+18, "valence_top_at": "zone-boundary point k = (0, 0, 1)", "distance_to_the_next_valence_band_eV": 0.93}, "structure": {"cell": {"a": 6.987, "c": 8.528}, "sites": [["Rb", "2a", 0, 0, 0], ["Ag", "4d", 0, 0.5, 0.25], ["P", "2b", 0, 0, 0.5], ["Se", "8i", 0.186, 0.186, 0.3546]], "relaxed_in": "r²SCAN+rVV10", "starting_structure": "a calculated one, made by putting other elements into a structure from the Materials Project or the Crystallography Open Database and relaxing it with the learned potential PET-OMat"}, "ground_state": {"method": "r²SCAN+rVV10", "program": "dft", "energy_above_hull_meV_per_atom": 14, "magnetic_order": "none"}, "notes_on_the_results": {"notes": ["The gap of these bands, 0.71 eV, is well under HSE06's with spin–orbit coupling, 1.29, so a light band's mass is probably too light."], "on_the_method": {"known_error": "These bands' gap is far from HSE06's, which our tests don't cover, and a light band's mass can then be off by a factor of two or more."}}, "run_times": {"this_property": ["r²SCAN+rVV10 single point with band energies, 2 runs (8 atoms, 5×5×5 k-mesh): 15 s (bands at 40 k-points) and 21 s (bands at 51 k-points) on 4 vCPUs.", "r²SCAN+rVV10 single point with band energies, 4 runs (8 atoms, 5×5×5 k-mesh): from 11 s to 14 s (both of those: bands at 320 k-points) on 16 vCPUs (AMD EPYC), summing to 49 s.", "BoltzTraP2, band interpolation and Boltzmann transport (8 atoms, 2 bands, 286 irreducible k-points): 8 s on 4 vCPUs (AMD EPYC).", "Together these used 16 vCPU-minutes."]}}